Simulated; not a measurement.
{"formula": "Hf2NbIr", "space_group": "P4/mmm", "property": "Bader charges", "method": {"name": "r²SCAN, with Bader's analysis of the density", "program": "our DFT code", "known_error": "In our tests on over 100 crystals, our DFT code's and VASP's mean charges of an element differed by 0.01 e in the median, and by about 0.3 e at most, in perchlorates, where our DFT code's match a calculation with all the electrons."}, "notes": ["A Bader charge is not an oxidation state: in a salt it's usually smaller, and in an alloy it also counts how the atoms share the space.", "Our own script averages the atoms' charges, and gives any maximum of the density on a bond between two like atoms of a non-metal or metalloid to those atoms.", "Electrons between the atoms, as in an electride, count as an atom's unless the density has a maximum there.", "The values leave out spin–orbit coupling."], "caution": "The crystal's structure or ground state is in some doubt; see the notes after the results.", "structure": {"cell": {"a": 3.281, "c": 6.884}, "sites": [["Hf", "2g", 0, 0, 0.2646], ["Nb", "1c", 0.5, 0.5, 0], ["Ir", "1d", 0.5, 0.5, 0.5]], "relaxed_in": "r²SCAN", "starting_structure": "a calculated one from the Alexandria database"}, "values": {"mean_charges_e": {"Hf": 1.22, "Nb": -0.52, "Ir": -1.91}, "mean_basin_volumes_Å3": {"Hf": 14.7, "Nb": 21.1, "Ir": 23.6}}, "ground_state": {"method": "r²SCAN", "program": "our DFT code", "energy_above_hull_meV_per_atom": 97, "magnetic_order": "antiferromagnetic", "kind_of_order_is_decided_in_this_method": false}, "notes_on_the_results": {"notes": ["The remaining notes are on the crystal's structure and ground state.", "The magnetic order is undecided, since the lowest states are too close to rank with confidence. Only some starts reach its moments, and DFT often gives such a metal moments that the real one lacks, so this one's may not be real."]}, "run_times": {"this_property": ["Our DFT code, r²SCAN single point with Bader charges (8 atoms, 1,372 k-points, spin-polarised): 43 s on 16 vCPUs (AMD EPYC)."]}}